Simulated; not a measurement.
{"formula": "Na3AgS2", "space_group": "Ibam", "property": "band gap", "method": {"name": "HSE06, without phonons or spin–orbit coupling, but for the values that name the coupling", "program": "dft", "known_error": "In our tests on 80 compounds of Cu or Ag, HSE06 missed the measured gap by 0.35 eV on average, and was usually too narrow."}, "notes": ["Coordinates of k are in the reciprocal axes of the conventional cell."], "caution": "The crystal's structure or ground state is in some doubt; see the notes after the results.", "values": {"band_gap_eV": 3.25, "gap_type": "indirect", "valence_top_at": "zone-boundary point k = (0.5, 0.5, 0)", "conduction_bottom_at": "Γ", "least_direct_gap_eV": 3.56, "least_direct_gap_at": "Γ", "band_gap_with_spin_orbit_eV": 3.24}, "structure": {"cell": {"a": 6.4, "b": 12.566, "c": 6.876}, "sites": [["Na", "4a", 0, 0, 0.25], ["Na", "8g", 0, 0.2665, 0.25], ["Ag", "4d", 0.5, 0, 0], ["S", "8j", 0.2302, 0.1313, 0]], "relaxed_in": "r²SCAN", "starting_structure": "a measured one from the Crystallography Open Database"}, "ground_state": {"method": "r²SCAN", "program": "dft", "energy_above_hull_meV_per_atom": 0, "band_gap_eV": 2.68, "magnetic_order": "none"}, "notes_on_the_results": {"notes": ["The gap with spin–orbit coupling is HSE06's, less the 0.01 eV that the coupling takes from the gap in r²SCAN on this structure.", "The remaining notes are on the crystal's structure and ground state.", "Learned potentials relaxed some other structures of this formula and put them higher, and DFT didn't calculate them, so one may still be lower."]}, "run_times": {"this_property": ["HSE06 single point with band energies (12 atoms, 32 k-points, bands at 4 k-points): 21 s on 16 vCPUs (AMD EPYC).", "r²SCAN+SOC single point with band energies (12 atoms, 32 k-points, with a search for the band edges over many further k-points): 13 s on 16 vCPUs (AMD EPYC).", "Together these used 9.1 vCPU-minutes.", "Of these, the runs added for a study of the band edges with spin–orbit coupling (methods run: r²SCAN+SOC) used 3.5 vCPU-minutes.", "A calculation may also rest on runs that weren't added for it."]}}